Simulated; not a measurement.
{"series": "Monolayers with Os as an adatom", "what_changes": "the host", "about": "These values are gathered from the members' own records, and the series may have further members that aren't given here. A pair of members is compared in the methods that have both. The methods disagree on it if two put it in opposite orders, each by more than any stated margin, and it's otherwise too close to tell if one is within that margin. Signs are counted likewise. A percentage is null where the mean size is within the margin. Agreement between methods doesn't show that they're right.", "quantities": [{"quantity": "the neutral defect's formation energy, with every element from its own phase, in eV", "methods_and_checks": ["Plane-wave DFT, of single defects or pairs in free-standing monolayers, in cells of 72 to 252 sites at Γ, with no spin–orbit coupling. Each charge's lowest shape and spin was searched for, and charged cells are corrected to a lone defect. HSE06, r²SCAN+rVV10 and rev-vdW-DF2 are relaxed on their own lattices. The screened hybrid, whose exact exchange follows the sheet's screening, is a single point on HSE06's structure. X_Y is X on a site of Y, v a vacancy, ad an adatom and i an interstitial. The levels missed their lab check, by about 15% of the gap against 12 that were measured on substrates, and ordered those no better than chance. HSE06's type of doping was right in 24 of 26 cases. No formation energy was checked against a measurement."], "members": [{"member": "Os_ad in MoS₂", "note": "Its reservoir is a metal that HSE06 suits poorly. At the charge 0 the same atoms were 0.4 eV lower as another defect, in HSE06, which isn't counted.", "HSE06": 5.44, "r²SCAN+rVV10": 5.64, "rev-vdW-DF2": 5.58}, {"member": "Os_ad in WS₂", "note": "Its reservoir is a metal that HSE06 suits poorly.", "HSE06": 5.81, "r²SCAN+rVV10": 6.08, "rev-vdW-DF2": 5.99}, {"member": "Os_ad in WSe₂", "note": "Its reservoir is a metal that HSE06 suits poorly. At the charge 0 the same atoms were 1.2 eV lower as another defect, in HSE06, which isn't counted.", "HSE06": 6.12, "r²SCAN+rVV10": 6.44, "rev-vdW-DF2": 6.34}, {"member": "Os_ad in MoSe₂", "note": "Its reservoir is a metal that HSE06 suits poorly. At the charge 0 the same atoms were 1.1 eV lower as another defect, in HSE06, which isn't counted.", "HSE06": 5.79, "r²SCAN+rVV10": 6.05, "rev-vdW-DF2": 5.99}, {"member": "Os_ad in MoTe₂", "note": "Its reservoir is a metal that HSE06 suits poorly. At the charge 0 the same atoms were 2.6 eV lower as another defect, in HSE06, which isn't counted.", "HSE06": 5.41, "r²SCAN+rVV10": 5.68, "rev-vdW-DF2": 5.66}, {"member": "Os_ad in h-BN", "note": "Its reservoir is a metal that HSE06 suits poorly.", "HSE06": 7.49, "r²SCAN+rVV10": 8.01, "rev-vdW-DF2": 8.35}], "agreement": {"margin": 0.1, "all methods": {"on_each_member's_sign": {"agree": 6, "disagree": 0}, "on_each_pair's_order": {"agree": 13, "disagree": 0, "too_close_to_tell": 2}}, "r²SCAN+rVV10 against HSE06": {"on_each_member's_sign": {"agree": 6, "disagree": 0}, "on_each_pair's_order": {"agree": 13, "disagree": 0, "too_close_to_tell": 2}, "mean_difference": 0.307, "mean_absolute_difference_as_percent_of_the_mean_size": 5.1, "mean_absolute_difference_in_changes_between_members_as_percent_of_their_mean_size": 14.3}, "rev-vdW-DF2 against HSE06": {"on_each_member's_sign": {"agree": 6, "disagree": 0}, "on_each_pair's_order": {"agree": 13, "disagree": 0, "too_close_to_tell": 2}, "mean_difference": 0.308, "mean_absolute_difference_as_percent_of_the_mean_size": 5.1, "mean_absolute_difference_in_changes_between_members_as_percent_of_their_mean_size": 30.7}}}, {"quantity": "the (+1/0) level, in eV above the middle of each method's own gap", "methods_and_checks": ["Plane-wave DFT, of single defects or pairs in free-standing monolayers, in cells of 72 to 252 sites at Γ, with no spin–orbit coupling. Each charge's lowest shape and spin was searched for, and charged cells are corrected to a lone defect. HSE06, r²SCAN+rVV10 and rev-vdW-DF2 are relaxed on their own lattices. The screened hybrid, whose exact exchange follows the sheet's screening, is a single point on HSE06's structure. X_Y is X on a site of Y, v a vacancy, ad an adatom and i an interstitial. The levels missed their lab check, by about 15% of the gap against 12 that were measured on substrates, and ordered those no better than chance. HSE06's type of doping was right in 24 of 26 cases. No formation energy was checked against a measurement."], "members": [{"member": "Os_ad in MoS₂", "note": "HSE06's gap is 2.22 eV. At the charge +1 the same atoms were 0.7 eV lower as another defect, in r²SCAN+rVV10's rough search, which isn't counted. At the charge 0 the same atoms were 0.4 eV lower as another defect, in HSE06, which isn't counted.", "HSE06": -0.32, "screened hybrid": -0.42, "r²SCAN+rVV10": -0.49, "rev-vdW-DF2": -0.61}, {"member": "Os_ad in WS₂", "note": "HSE06's gap is 2.36 eV.", "HSE06": -0.48, "screened hybrid": -0.55, "r²SCAN+rVV10": -0.6, "rev-vdW-DF2": -0.74}, {"member": "Os_ad in WSe₂", "note": "HSE06's gap is 2.08 eV. At the charge 0 the same atoms were 1.2 eV lower as another defect, in HSE06, which isn't counted."}, {"member": "Os_ad in MoSe₂", "note": "HSE06's gap is 1.98 eV. At the charge +1 the same atoms were 0.4 eV lower as another defect, in r²SCAN+rVV10's rough search, which isn't counted. At the charge 0 the same atoms were 1.1 eV lower as another defect, in HSE06, which isn't counted.", "HSE06": -0.49, "screened hybrid": -0.59, "r²SCAN+rVV10": -0.64, "rev-vdW-DF2": -0.75}, {"member": "Os_ad in MoTe₂", "note": "HSE06's gap is 1.57 eV. At the charge +1 the same atoms were 1.0 eV lower as another defect, in r²SCAN+rVV10's rough search, which isn't counted. At the charge 0 the same atoms were 2.6 eV lower as another defect, in HSE06, which isn't counted.", "HSE06": -0.52, "screened hybrid": -0.58, "r²SCAN+rVV10": -0.63, "rev-vdW-DF2": -0.66}, {"member": "Os_ad in h-BN", "note": "HSE06's gap is 5.67 eV.", "HSE06": -1.89, "screened hybrid": -1.93, "r²SCAN+rVV10": -2.27, "rev-vdW-DF2": -1.62}]}, {"quantity": "the (0/-1) level, in eV above the middle of each method's own gap", "methods_and_checks": ["Plane-wave DFT, of single defects or pairs in free-standing monolayers, in cells of 72 to 252 sites at Γ, with no spin–orbit coupling. Each charge's lowest shape and spin was searched for, and charged cells are corrected to a lone defect. HSE06, r²SCAN+rVV10 and rev-vdW-DF2 are relaxed on their own lattices. The screened hybrid, whose exact exchange follows the sheet's screening, is a single point on HSE06's structure. X_Y is X on a site of Y, v a vacancy, ad an adatom and i an interstitial. The levels missed their lab check, by about 15% of the gap against 12 that were measured on substrates, and ordered those no better than chance. HSE06's type of doping was right in 24 of 26 cases. No formation energy was checked against a measurement."], "members": [{"member": "Os_ad in MoS₂", "note": "HSE06's gap is 2.22 eV. At the charge 0 the same atoms were 0.4 eV lower as another defect, in HSE06, which isn't counted.", "HSE06": 0.79, "screened hybrid": 0.73, "r²SCAN+rVV10": 0.66, "rev-vdW-DF2": 0.51}, {"member": "Os_ad in WS₂", "note": "HSE06's gap is 2.36 eV.", "HSE06": 0.82, "screened hybrid": 0.75, "r²SCAN+rVV10": 0.69, "rev-vdW-DF2": 0.5}, {"member": "Os_ad in WSe₂", "note": "HSE06's gap is 2.08 eV. At the charge 0 the same atoms were 1.2 eV lower as another defect, in HSE06, which isn't counted. At the charge -1 the same atoms were 1.0 eV lower as another defect, in r²SCAN+rVV10's rough search, which isn't counted.", "HSE06": 0.73, "screened hybrid": 0.68, "r²SCAN+rVV10": 0.63}, {"member": "Os_ad in MoSe₂", "note": "HSE06's gap is 1.98 eV. At the charge -1, r²SCAN+rVV10 has another shape or spin than HSE06, and rev-vdW-DF2 starts from that. At the charge 0 the same atoms were 1.1 eV lower as another defect, in HSE06, which isn't counted. At the charge -1 the same atoms were 1.4 eV lower as another defect, in HSE06, which isn't counted.", "HSE06": 0.71, "screened hybrid": 0.67, "r²SCAN+rVV10": 0.46, "rev-vdW-DF2": 0.42}, {"member": "Os_ad in MoTe₂", "note": "HSE06's gap is 1.57 eV. At the charge 0 the same atoms were 2.6 eV lower as another defect, in HSE06, which isn't counted. At the charge -1 the same atoms were 2.1 eV lower as another defect, in r²SCAN+rVV10's rough search, which isn't counted.", "HSE06": 0.56, "screened hybrid": 0.53, "r²SCAN+rVV10": 0.49, "rev-vdW-DF2": 0.36}, {"member": "Os_ad in h-BN", "note": "HSE06's gap is 5.67 eV.", "HSE06": 1.27, "screened hybrid": 1.57, "r²SCAN+rVV10": 0.82, "rev-vdW-DF2": 0.65}]}]}